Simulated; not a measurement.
{"formula": "RbVP2S7", "space_group": "C2", "property": "band gap and magnetic moments under pressure", "method": {"name": "r²SCAN+rVV10, from cells of slightly less and more volume with the shape and atoms relaxed, at 0 K", "program": "dft", "known_error": "In our tests of r²SCAN on nine mostly stiff crystals without moments, the gap's dE/d ln V was on average 1.0 eV from the measured one and its dE/dP 7 meV per GPa, though a soft crystal's error per GPa can be many times that, and those tests say nothing of a magnet's slopes."}, "notes": ["The remaining notes are on the crystal's structure and ground state.", "Without a U, the gap in r²SCAN+rVV10 of a compound with moments on an open d shell can be several times too narrow.", "r²SCAN+rVV10 can choose the wrong magnetic order, or give one to a crystal that really has none."], "caution": "Some of these results are doubtful; see the notes after them.", "values": {"gap_slope_with_pressure_meV_per_GPa": -18.8, "gap_slope_with_log_volume_eV": 0.4, "least_direct_gap_slope_with_log_volume_eV": 0.51, "log_moment_slope_with_log_volume": 0.11, "hydrostatic_bulk_modulus_GPa": 21.4}, "structure": {"cell": {"a": 8.589, "b": 9.572, "c": 6.431, "beta": 97.83}, "sites": [["Rb", "2a", 0, 0, 0], ["V", "2b", 0, 0.3837, 0.5], ["P", "4c", 0.198, 0.7398, 0.5851], ["S", "2b", 0, 0.875, 0.5], ["S", "4c", 0.1322, 0.5672, 0.7286], ["S", "4c", 0.1602, 0.3589, 0.2116], ["S", "4c", 0.1915, 0.221, 0.6732]], "relaxed_in": "r²SCAN+rVV10", "starting_structure": "a calculated one from the Materials Project"}, "ground_state": {"method": "r²SCAN+rVV10", "program": "dft", "energy_above_hull_meV_per_atom": 0, "band_gap_eV": 0.85, "magnetic_order": "antiferromagnetic"}, "notes_on_the_results": {"notes": ["With 2% less and more volume (steps of 0.02 in ln V), and the shape and atoms relaxed, in the same magnetic order, the pressure changes by +0.46 and −0.39 GPa, which is a bulk modulus of 21.4 GPa. Each 1% of volume changes a by 0.12%, b by 0.27% and c by 0.60%, and the angles too.", "The r²SCAN+rVV10 gap changes by −8 meV when squeezed and by +8 meV when stretched, so dE/d ln V is 0.40 eV and dE/dP is −18.8 meV per GPa.", "The least direct gap changes by −10 meV when squeezed and by +10 meV when stretched, so its dE/d ln V is 0.51 eV and its dE/dP is −23.8 meV per GPa.", "The integral of the spin density's size, which is 0.21 μB per atom, changes by −0.22% when squeezed and by +0.22% when stretched, so d ln m/d ln V is 0.11.", "A slope of under 1 eV in the volume is within the method's error, so even its sign is unsure."]}, "run_times": {"this_property": ["r²SCAN+rVV10 relaxation in a fixed cell, 7 runs (22 atoms, 84 k-points, spin-polarised): from 37 s (1 step) to 1.8 min (7 steps) on 16 vCPUs (AMD EPYC), summing to 9.8 min.", "r²SCAN+rVV10 single point with band energies, 3 runs (22 atoms, 84 k-points, bands at 73 k-points, spin-polarised): 49 to 65 s each on 16 vCPUs (AMD EPYC), summing to 2.9 min.", "Together these used 3.4 vCPU-hours."]}}